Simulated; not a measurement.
{"series": "Capture at the levels of S_O in Hf₀.₅Zr₀.₅O₂ in hafnia's polar orthorhombic form, with Hf and Zr in alternate (001) planes", "what_changes": "the charge", "about": "These values are gathered from the members' own records, and the series may have further members that aren't given here. A pair of members is compared in the methods that have both. The methods disagree on it if two put it in opposite orders, each by more than any stated margin, and it's otherwise too close to tell if one is within that margin. Signs are counted likewise. A percentage is null where the mean size is within the margin. Agreement between methods doesn't show that they're right.", "quantities": [{"quantity": "the level above the valence band, in eV", "methods_and_checks": ["DFT, in supercells of 120 to 224 sites, with the screened hybrid HSE06, r²SCAN with 1/ε∞ of exact exchange (DD-r²SCAN), the middle-range hybrid HISS and plain r²SCAN. Each has its own band edges and its own curves, along the line between the two charges' minima. A small v is a vacancy. HSE06's levels passed their lab check, missing 55 measured ones, mostly in Si, Ge and GaN, by 0.13 eV on average (10% of the gap), while HISS's and r²SCAN's failed it. HSE06's differences within a host missed by 0.14 eV, nearly their own mean size, its only three in oxides were about 0.4 eV too shallow, and no gate oxide or silicon nitride was checked."], "members": [{"member": "(+6/+5)", "note": "It lies on site 4 of O's 4 kinds (2 Hf and 2 Zr at a mean 2.19 Å in the crystal). +5 is never the stable charge. Its own record has further notes. At charges of +5 and above the search for structures is much less sure in this polar host. In S_O(+6), S has left its site. In S_O(+5), S has left its site.", "HSE06": 3.06, "DD-r²SCAN": 3.36, "HISS": 3.7, "r²SCAN": 2.12}, {"member": "(+2/+1)", "note": "It lies on site 2 of O's 4 kinds (2 Hf and 1 Zr at a mean 2.11 Å in the crystal). +1 is never the stable charge. Its own record has further notes.", "HSE06": 2.44, "DD-r²SCAN": 2.66, "HISS": 3.02, "r²SCAN": 1.42}, {"member": "(+1/0)", "note": "It lies on site 2 of O's 4 kinds (2 Hf and 1 Zr at a mean 2.11 Å in the crystal). +1 is never the stable charge.", "HSE06": 1.52, "DD-r²SCAN": 1.88, "HISS": 2.03}, {"member": "(0/-1)", "note": "It lies on site 1 of O's 4 kinds (1 Hf and 2 Zr at a mean 2.11 Å in the crystal). Its own record has further notes.", "HSE06": 5.29, "DD-r²SCAN": 5.71, "HISS": 6.03, "r²SCAN": 4.42}]}, {"quantity": "the mean of the two charges' relaxation energies, in eV", "methods_and_checks": ["DFT, in supercells of 120 to 224 sites, with the screened hybrid HSE06, r²SCAN with 1/ε∞ of exact exchange (DD-r²SCAN), the middle-range hybrid HISS and plain r²SCAN. Each has its own band edges and its own curves, along the line between the two charges' minima. A small v is a vacancy. These missed their lab check: 20 in HSE06, mostly in GaN, were too large by 0.17 eV on average (53% of their mean), as an offset and not a factor, though changes within a host were good to 28%."], "members": [{"member": "(+6/+5)", "note": "It lies on site 4 of O's 4 kinds (2 Hf and 2 Zr at a mean 2.19 Å in the crystal). +5 is never the stable charge. Its own record has further notes. At charges of +5 and above the search for structures is much less sure in this polar host. In S_O(+6), S has left its site. In S_O(+5), S has left its site.", "HSE06": 2.03, "DD-r²SCAN": 2.11, "HISS": 2.28, "r²SCAN": 1.83}, {"member": "(+2/+1)", "note": "It lies on site 2 of O's 4 kinds (2 Hf and 1 Zr at a mean 2.11 Å in the crystal). +1 is never the stable charge. Its own record has further notes.", "HSE06": 2.7, "DD-r²SCAN": 2.81, "HISS": 3.08, "r²SCAN": 2.34}, {"member": "(+1/0)", "note": "It lies on site 2 of O's 4 kinds (2 Hf and 1 Zr at a mean 2.11 Å in the crystal). +1 is never the stable charge.", "HSE06": 0.96, "DD-r²SCAN": 0.98, "HISS": 1.04, "r²SCAN": 0.84}, {"member": "(0/-1)", "note": "It lies on site 1 of O's 4 kinds (1 Hf and 2 Zr at a mean 2.11 Å in the crystal). Its own record has further notes. HSE06's, DD-r²SCAN's, HISS's and r²SCAN's rest on an extended curve.", "HSE06": 0.74, "DD-r²SCAN": 0.79, "HISS": 0.81}]}, {"quantity": "the classical barrier to capturing an electron, in eV, where the level is in the gap and the curves give one under 2.5", "methods_and_checks": ["DFT, in supercells of 120 to 224 sites, with the screened hybrid HSE06, r²SCAN with 1/ε∞ of exact exchange (DD-r²SCAN), the middle-range hybrid HISS and plain r²SCAN. Each has its own band edges and its own curves, along the line between the two charges' minima. A small v is a vacancy. These missed their lab check: half of 16 in HSE06 were 0.12 to 2.3 eV where the measured activation energy is under 0.09, so a high one doesn't show that the real capture is slow."], "members": [{"member": "(+6/+5)", "note": "It lies on site 4 of O's 4 kinds (2 Hf and 2 Zr at a mean 2.19 Å in the crystal). +5 is never the stable charge. Its own record has further notes. At charges of +5 and above the search for structures is much less sure in this polar host. In S_O(+6), S has left its site. In S_O(+5), S has left its site. HSE06's is 0.1 to 0.7, by where the extension begins. In HSE06 the range of the electron's barrier includes an extension from a point at which two orbitals seem to mix, which tends to be too high. In DD-r²SCAN and HISS the carrier moves to other atoms on the way to the conduction band, and the curves follow it."}, {"member": "(+2/+1)", "note": "It lies on site 2 of O's 4 kinds (2 Hf and 1 Zr at a mean 2.11 Å in the crystal). +1 is never the stable charge. Its own record has further notes. HSE06's, HISS's and r²SCAN's rest on an extended curve.", "HSE06": 0.02, "HISS": 0.02, "r²SCAN": 0.01}, {"member": "(+1/0)", "note": "It lies on site 2 of O's 4 kinds (2 Hf and 1 Zr at a mean 2.11 Å in the crystal). +1 is never the stable charge. HSE06's is over 2.5."}, {"member": "(0/-1)", "note": "It lies on site 1 of O's 4 kinds (1 Hf and 2 Zr at a mean 2.11 Å in the crystal). Its own record has further notes. HSE06's, DD-r²SCAN's, HISS's and r²SCAN's rest on an extended curve.", "HSE06": 0.04, "DD-r²SCAN": 0.0, "HISS": 0.03}]}, {"quantity": "the classical barrier to capturing a hole, in eV, where the level is in the gap and the curves give one under 2.5", "methods_and_checks": ["DFT, in supercells of 120 to 224 sites, with the screened hybrid HSE06, r²SCAN with 1/ε∞ of exact exchange (DD-r²SCAN), the middle-range hybrid HISS and plain r²SCAN. Each has its own band edges and its own curves, along the line between the two charges' minima. A small v is a vacancy. These missed their lab check: half of 16 in HSE06 were 0.12 to 2.3 eV where the measured activation energy is under 0.09, so a high one doesn't show that the real capture is slow."], "members": [{"member": "(+6/+5)", "note": "It lies on site 4 of O's 4 kinds (2 Hf and 2 Zr at a mean 2.19 Å in the crystal). +5 is never the stable charge. Its own record has further notes. At charges of +5 and above the search for structures is much less sure in this polar host. In S_O(+6), S has left its site. In S_O(+5), S has left its site.", "HSE06": 0.05, "r²SCAN": 0.0}, {"member": "(+2/+1)", "note": "It lies on site 2 of O's 4 kinds (2 Hf and 1 Zr at a mean 2.11 Å in the crystal). +1 is never the stable charge. Its own record has further notes.", "HSE06": 0.01, "DD-r²SCAN": 0.0, "HISS": 0.0}, {"member": "(+1/0)", "note": "It lies on site 2 of O's 4 kinds (2 Hf and 1 Zr at a mean 2.11 Å in the crystal). +1 is never the stable charge. DD-r²SCAN's and r²SCAN's rest on an extended curve.", "r²SCAN": 0.0}, {"member": "(0/-1)", "note": "It lies on site 1 of O's 4 kinds (1 Hf and 2 Zr at a mean 2.11 Å in the crystal). Its own record has further notes. HSE06's is over 2.5."}]}]}